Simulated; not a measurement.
{"formula": "K2CuCdF6", "space_group": "P4/mmm", "property": "band gap", "method": {"name": "HSE06, without phonons or spin–orbit coupling", "program": "dft", "known_error": "In our tests on 44 magnetic insulators of 3d metals, HSE06 missed the measured gap, mostly an edge of absorption, by 0.7 eV on average, and was usually too wide."}, "notes": ["Whether the gap is direct is judged in the zone of the magnetic cell, which is twice as large as the crystal's primitive cell and folds its bands.", "Excitations within a partly filled d shell can absorb light far below this gap.", "The remaining notes are on the crystal's structure and ground state.", "r²SCAN can choose the wrong magnetic order, or give one to a crystal that really has none."], "values": {"band_gap_eV": 3.76, "gap_type": "indirect", "least_direct_gap_eV": 3.91, "sizes_of_the_largest_moments_within_atomic_spheres_μB": {"Cu": 0.84}}, "structure": {"cell": {"a": 5.825, "c": 4.385}, "sites": [["K", "2e", 0, 0.5, 0.5], ["Cu", "1a", 0, 0, 0], ["Cd", "1c", 0.5, 0.5, 0], ["F", "1b", 0, 0, 0.5], ["F", "1d", 0.5, 0.5, 0.5], ["F", "4j", 0.2348, 0.2348, 0]], "relaxed_in": "r²SCAN", "starting_structure": "a calculated one, made by putting other elements into a structure from the Materials Project or the Crystallography Open Database and relaxing it with the learned potential PET-OMat"}, "ground_state": {"method": "r²SCAN", "program": "dft", "energy_above_hull_meV_per_atom": 38, "band_gap_eV": 0.63, "magnetic_order": "antiferromagnetic"}, "run_times": {"this_property": ["HSE06 single point with band energies (20 atoms, 3×3×3 k-mesh, bands at 6 k-points, spin-polarised): 52 s on 16 vCPUs (Intel Xeon)."]}}